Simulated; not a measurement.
{"series": "A molecule parts over two of the surface's atoms (the etchant: HX; the proton's relay: none; the surface: bare anatase TiO₂(001); the earlier steps: 1 × HX on one O; the atoms to which its halves are drawn: Ti and OH)", "what_changes": "the halogen X", "about": "These values are gathered from the members' own records, and the series may have further members that aren't given here. A pair of members is compared in the methods that have both. The methods disagree on it if two put it in opposite orders, each by more than any stated margin, and it's otherwise too close to tell if one is within that margin. Signs are counted likewise. A percentage is null where the mean size is within the margin. Agreement between methods doesn't show that they're right.", "quantities": [{"quantity": "the largest rise on the whole way from the reactants to the products, any desorption included, in eV", "methods_and_checks": ["Plane-wave PAW DFT on slabs in the DFT code, with no zero-point terms. A learned potential proposed the structures, r²SCAN+rVV10 converged them, and any other method is a single point on those. This sort of step hasn't been checked against measurements. Where 17 saddles from the same search were set against experiments, mostly for small molecules on silicon and metals, r²SCAN+rVV10's energy from the gas was off by 0.38 eV on average (70% of their mean size), and too low in 16. RPBE has no dispersion term, so can put a state that dispersion binds, as it does a large adsorbed molecule, far too high. The methods' agreement is therefore also counted without it."], "members": [{"member": "F", "note": "No saddle was found. Its own record lists a doubt. Its path starts with one bond already parted, for which no saddle was located. In r²SCAN+rVV10 its surface after the step lies 0.61 eV above the lowest product found, so a better way to the gas may need up to that much less.", "r²SCAN+rVV10": 1.78, "HSE06-D3(BJ)": 1.75, "rev-vdW-DF2": 1.6, "RPBE": 1.14, "ωB97M-V": 1.75}, {"member": "Cl", "note": "No H₂O forms on this path, since its O passes an old proton on as it takes the new one, so the path only splits the acid. Its path starts after some of the surface's atoms have changed their bonds, whose barrier wasn't calculated."}, {"member": "Br", "note": "No saddle was found. Its own record lists a doubt. Its path starts with one bond already parted, for which no saddle was located.", "r²SCAN+rVV10": 1.1, "HSE06-D3(BJ)": 1.09, "rev-vdW-DF2": 0.97, "RPBE": 0.67, "ωB97M-V": 1.05}], "agreement": {"margin": 0.03, "all methods but RPBE": {"on_each_member's_sign": {"agree": 2, "disagree": 0}, "on_each_pair's_order": {"agree": 1, "disagree": 0}}, "all methods": {"on_each_member's_sign": {"agree": 2, "disagree": 0}, "on_each_pair's_order": {"agree": 1, "disagree": 0}}, "HSE06-D3(BJ) against r²SCAN+rVV10": {"on_each_member's_sign": {"agree": 2, "disagree": 0}, "on_each_pair's_order": {"agree": 1, "disagree": 0}, "mean_difference": -0.02, "mean_absolute_difference_as_percent_of_the_mean_size": 1.4, "mean_absolute_difference_in_changes_between_members_as_percent_of_their_mean_size": 2.9}, "rev-vdW-DF2 against r²SCAN+rVV10": {"on_each_member's_sign": {"agree": 2, "disagree": 0}, "on_each_pair's_order": {"agree": 1, "disagree": 0}, "mean_difference": -0.155, "mean_absolute_difference_as_percent_of_the_mean_size": 10.8, "mean_absolute_difference_in_changes_between_members_as_percent_of_their_mean_size": 7.4}, "ωB97M-V against r²SCAN+rVV10": {"on_each_member's_sign": {"agree": 2, "disagree": 0}, "on_each_pair's_order": {"agree": 1, "disagree": 0}, "mean_difference": -0.04, "mean_absolute_difference_as_percent_of_the_mean_size": 2.8, "mean_absolute_difference_in_changes_between_members_as_percent_of_their_mean_size": 2.9}, "RPBE against r²SCAN+rVV10": {"on_each_member's_sign": {"agree": 2, "disagree": 0}, "on_each_pair's_order": {"agree": 1, "disagree": 0}, "mean_difference": -0.535, "mean_absolute_difference_as_percent_of_the_mean_size": 37.2, "mean_absolute_difference_in_changes_between_members_as_percent_of_their_mean_size": 30.9}}}, {"quantity": "the reaction energy, in eV", "methods_and_checks": ["Plane-wave PAW DFT on slabs in the DFT code, with no zero-point terms. A learned potential proposed the structures, r²SCAN+rVV10 converged them, and any other method is a single point on those. This sort of step hasn't been checked against measurements. Where 17 saddles from the same search were set against experiments, mostly for small molecules on silicon and metals, r²SCAN+rVV10's energy from the gas was off by 0.38 eV on average (70% of their mean size), and too low in 16. RPBE has no dispersion term, so can put a state that dispersion binds, as it does a large adsorbed molecule, far too high. The methods' agreement is therefore also counted without it."], "members": [{"member": "F", "note": "Its own record lists a doubt. It's to the lowest product found. The path's own is +0.36 eV in r²SCAN+rVV10.", "r²SCAN+rVV10": -0.26, "HSE06-D3(BJ)": -0.19, "rev-vdW-DF2": -0.23, "RPBE": -0.36, "ωB97M-V": -0.23}, {"member": "Cl", "note": "Its value was withheld. Its path starts after some of the surface's atoms have changed their bonds, whose barrier wasn't calculated."}, {"member": "Br", "note": "Its own record lists a doubt. It's to the lowest product found, which is at another bond or site than the path. The path's own is -0.23 eV in r²SCAN+rVV10. The lowest product also has Ti96–Br109 formed, and Ti93–Br109 parted, which its energy includes.", "HSE06-D3(BJ)": -0.32, "rev-vdW-DF2": -0.15, "RPBE": 0.07, "ωB97M-V": -0.21}]}]}